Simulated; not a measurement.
{"material": "amorphous SiO₂/largely crystalline HfO₂ with an oxide layer of 50% Gd and 50% Tm", "family": "dipole layers between amorphous silica and largely crystalline hafnia", "design": {"dopant": "Tm", "codopant": "Gd", "share": 50}, "added_cations_1e14_per_cm2": {"Gd": 3.63, "Tm": 3.63}, "method": "Learned potentials made this structure. NEP89 quenched the two films, and PET-MAD relaxed them, and then, with every mass set to 25 u, melted the middle of the stack at 5000 K, held it at 3200 K for 4.5 ps, cooled it to 1400 K in 9 ps and then to 100 K, and relaxed it. r²SCAN in VASP at 420 eV (PAW, Γ point, dipole correction) then relaxed it for up to 12 steps, towards 0.12 eV/Å. Atoms tagged 0 stayed where the potentials put them, and those tagged 2 moved as one body. A threshold shift is the vacuum step of a blank, which is the same stack with a layer of HfO₂, less this stack's. The learned potential is poor for open 4f shells, so it melted Y in place of Gd, and only the DFT relaxation tells the two apart. There Gd is trivalent, with its 4f electrons held in the core, so their levels are left out of the gap. The learned potential is poor for open 4f shells, so it melted Lu in place of Tm, and only the DFT relaxation tells the two apart. There Tm is trivalent, with its 4f electrons held in the core, so their levels are left out of the gap. Our DFT code has no PAW file of Eu, Gd or Yb with 4f in the core, so VASP calculated these cells. The undoped ones are our DFT code's.", "check_against_measurements": "This method missed its check: for six elements, differences between mean shifts were 0.32 V off, where 0.25 was allowed and predicting no change gives 0.44. That supports a large change's direction, and not its size. The other quantities are unchecked. Measured with Gd alone, in other stacks: about −0.35 V from a cap of unknown dose, though +0.11 V without the gate's silicon overlayer (Caraveo-Frescas et al., Applied Physics Letters, 2012). No measured shift was compared for Tm.", "limits": "There is no silicon channel, gate metal or fixed charge, and the layer was put at the interface by hand. The potentials have no explicit long-range electrostatics. PET-MAD's energies favour large dipoles more than r²SCAN's do, so it probably exaggerates differences between layers. The slab's free faces can set its gap. The melt's height is fixed by an assumed volume for each oxide, which the added thickness mostly repeats.", "note": "This is one small glass. Its step scatters from glass to glass by 0.6 to 1.2 V, depending on the layer, so only the mean of many is a prediction. A state's shares are of its weight inside VASP's PAW spheres, and another division would give other shares.", "caution": "Some of these results are doubtful; see the notes after them.", "zero_of_the_shifts": "The blank only adds HfO₂ to HfO₂, which should shift nothing, yet its vacuum step lies 0.26 ± 0.05 V from that of the stack with no layer, for an unknown cause. So the zero of these shifts is unsure by about that much, and those from the blank were mostly more negative than the measured ones.", "threshold_shift_of_all_cells_V": {"mean": -0.281, "standard_error": 0.082, "cells": 128, "mean_from_the_stack_with_no_layer": -0.016}, "r2SCAN": {"vacuum_step_hafnia_less_silica_eV": -0.411, "slab_gap_eV": 3.988, "highest_filled_state_shares": {"O": 0.94, "Si": 0.0, "Hf": 0.06, "Tm": 0.0, "Gd": 0.0}, "lowest_empty_state_shares": {"O": 0.23, "Si": 0.02, "Hf": 0.41, "Tm": 0.08, "Gd": 0.25}, "threshold_shift_V": -1.082, "largest_force_left_eV_per_angstrom": 0.085, "dopants": {"Gd": {"effective_coordination_number": 5.21, "oxygen_bond_angstrom": 2.299, "share_of_its_oxygens_on_Si": 0.43, "share_of_its_oxygens_on_Hf": 0.52}, "Tm": {"effective_coordination_number": 5.9, "oxygen_bond_angstrom": 2.272, "share_of_its_oxygens_on_Si": 0.55, "share_of_its_oxygens_on_Hf": 0.45}}, "Si_O_Si_bridges": 42, "oxygens_on_one_Si": 12, "O_O_bonds": 0}, "HSE06_on_that_structure": {"slab_gap_eV": 4.961}, "structure_from_the_learned_potentials": {"cell_angstrom": [10.5, 10.5, 29.0], "elements": "O Si Si O O Si Si O O Si O O Si O O O O O Si O O O O O O O O O Si O O Si O O O Si Si O O O Si O O O Si O O Si O O Si Si Si O Si O O O O Si O O Si Si Si O Si Si O O O O Hf Hf O Hf Hf O O O Hf Hf O O O O O O O O O O Hf O O O Hf Hf Hf O O O O O O Hf O Hf O O O O O O O O O Hf Hf Hf O O O Hf O O O Hf O O Hf Hf Hf O O Hf O O Hf O O Hf O Hf Tm O O Gd O Gd Tm Tm Tm O O O O O O O Gd Gd O O", "tags": "10001011111010010011000010101010111011110000100001011100011010100010011012111211221212221212222112122111222112121122222121111112121121222211112211111111111111111111", "positions_angstrom": [[10.351, 0.036, 10.027], [2.773, 7.508, 6.034], [5.548, 6.995, 6.838], [3.584, 1.217, 7.779], [2.203, 1.868, 9.939], [3.217, 6.475, 8.544], [10.184, 5.03, 10.561], [1.206, 5.394, 15.479], [4.272, 0.296, 10.455], [5.098, 0.431, 11.884], [7.53, 2.574, 9.263], [2.497, 7.604, 7.633], [3.518, 2.718, 15.916], [8.548, 8.969, 5.876], [0.393, 4.509, 6.612], [8.925, 9.11, 11.602], [6.854, 7.806, 7.35], [10.115, 5.268, 8.975], [3.694, 1.469, 9.414], [6.534, 10.006, 11.879], [9.142, 8.653, 8.446], [6.147, 5.694, 6.076], [2.276, 0.732, 5.646], [8.913, 0.657, 7.413], [0.068, 3.446, 10.638], [10.33, 0.14, 5.268], [2.829, 2.233, 14.536], [8.212, 4.478, 7.32], [8.014, 0.004, 11.236], [4.796, 1.503, 5.496], [8.769, 5.525, 11.206], [2.027, 4.667, 6.566], [3.144, 6.446, 10.171], [8.662, 1.186, 12.023], [7.549, 3.714, 12.542], [0.05, 9.358, 8.866], [6.096, 3.402, 9.37], [0.846, 5.911, 11.293], [5.577, 1.99, 12.044], [2.506, 3.987, 11.451], [6.69, 4.342, 6.777], [7.545, 0.778, 5.152], [4.416, 7.71, 5.882], [2.776, 3.269, 6.156], [6.328, 2.821, 13.207], [5.593, 3.934, 7.919], [2.401, 5.958, 5.598], [9.656, 5.201, 7.428], [9.346, 6.672, 6.817], [4.986, 2.122, 16.137], [8.824, 0.057, 5.881], [1.454, 2.727, 11.095], [0.086, 9.364, 11.228], [0.646, 8.343, 10.034], [1.202, 10.078, 5.974], [2.55, 5.073, 8.054], [4.798, 6.534, 8.198], [0.931, 9.51, 12.527], [1.209, 2.003, 12.51], [6.364, 1.635, 5.909], [6.364, 4.627, 10.394], [6.475, 1.238, 7.492], [7.274, 5.067, 11.662], [3.366, 1.736, 6.263], [7.773, 1.135, 8.475], [0.888, 9.844, 7.564], [2.46, 5.665, 11.413], [8.456, 7.984, 7.142], [6.737, 3.186, 5.664], [4.738, 2.641, 9.743], [7.643, 0.07, 9.665], [1.851, 8.677, 5.38], [3.232, 8.782, 17.037], [4.537, 2.125, 23.422], [10.454, 4.216, 13.431], [8.249, 8.537, 19.636], [1.084, 8.57, 19.644], [2.786, 0.977, 23.846], [7.637, 6.92, 18.513], [6.256, 4.513, 20.237], [2.784, 10.043, 22.318], [6.289, 10.041, 22.317], [0.814, 4.866, 18.207], [4.537, 3.378, 21.84], [9.42, 6.39, 16.729], [6.289, 8.668, 23.787], [9.787, 8.667, 23.798], [8.048, 8.63, 21.835], [2.225, 7.367, 18.326], [2.784, 6.229, 23.847], [6.62, 9.724, 20.02], [4.537, 0.654, 22.031], [9.784, 4.787, 22.323], [8.036, 5.906, 22.027], [6.288, 0.976, 23.845], [0.464, 1.849, 18.784], [6.438, 0.455, 18.432], [4.536, 7.376, 23.419], [2.486, 5.627, 17.164], [1.028, 8.63, 21.835], [8.039, 3.38, 21.838], [4.013, 4.67, 18.025], [7.29, 1.063, 16.699], [6.469, 5.905, 15.916], [1.036, 0.657, 22.03], [2.783, 4.789, 22.325], [4.535, 5.903, 22.032], [7.729, 3.112, 19.761], [2.533, 9.952, 20.083], [6.288, 3.418, 23.793], [1.351, 9.733, 17.774], [8.039, 0.657, 22.026], [7.015, 1.812, 14.26], [9.903, 9.714, 20.039], [1.035, 3.378, 21.843], [2.782, 8.669, 23.786], [6.286, 6.228, 23.845], [8.039, 2.124, 23.42], [6.286, 4.79, 22.322], [7.652, 7.432, 16.406], [4.538, 8.628, 21.835], [2.613, 2.178, 17.124], [5.494, 3.911, 14.046], [4.434, 3.742, 19.699], [8.229, 9.274, 17.681], [5.784, 2.22, 19.127], [9.655, 4.255, 20.159], [8.038, 7.376, 23.418], [3.095, 5.897, 12.896], [9.782, 3.416, 23.796], [1.13, 3.576, 19.753], [9.795, 5.403, 14.915], [1.033, 7.377, 23.419], [2.7, 4.779, 20.272], [9.783, 6.224, 23.847], [9.787, 10.038, 22.32], [9.786, 0.973, 23.848], [1.034, 5.904, 22.031], [2.184, 0.947, 18.641], [3.132, 9.878, 15.463], [8.246, 1.342, 19.078], [9.326, 5.64, 18.557], [2.786, 3.418, 23.798], [1.036, 2.123, 23.425], [5.472, 0.156, 15.241], [3.473, 4.363, 15.608], [10.331, 0.971, 15.138], [7.466, 8.1, 13.12], [6.534, 6.241, 12.52], [6.826, 3.444, 16.191], [4.794, 5.86, 14.544], [9.355, 2.3, 13.707], [2.018, 4.075, 13.796], [6.635, 8.74, 15.056], [4.879, 9.879, 17.494], [9.989, 7.19, 19.673], [2.881, 2.333, 19.859], [8.024, 4.077, 18.061], [8.727, 7.088, 14.471], [3.62, 7.057, 16.095], [9.473, 0.652, 17.25], [1.777, 0.348, 14.022], [8.765, 3.77, 15.341], [4.376, 10.495, 13.237]]}, "structure_after_r2SCAN": {"cell_angstrom": [10.5, 10.5, 29.0], "elements": "O Si Si O O Si Si O O Si O O Si O O O O O Si O O O O O O O O O Si O O Si O O O Si Si O O O Si O O O Si O O Si O O Si Si Si O Si O O O O Si O O Si Si Si O Si Si O O O O Hf Hf O Hf Hf O O O Hf Hf O O O O O O O O O O Hf O O O Hf Hf Hf O O O O O O Hf O Hf O O O O O O O O O Hf Hf Hf O O O Hf O O O Hf O O Hf Hf Hf O O Hf O O Hf O O Hf O Hf Tm O O Gd O Gd Tm Tm Tm O O O O O O O Gd Gd O O", "tags": "10001011111010010011000010101010111011110000100001011100011010100010011012111211221212221212222112122111222112121122222121111112121121222211112211111111111111111111", "positions_angstrom": [[10.362, -0.025, 10.066], [2.773, 7.508, 6.034], [5.548, 6.995, 6.838], [3.584, 1.217, 7.779], [2.18, 1.772, 9.908], [3.217, 6.475, 8.544], [10.16, 4.952, 10.552], [1.206, 5.157, 15.425], [4.256, 0.174, 10.373], [5.083, 0.216, 11.809], [7.524, 2.56, 9.265], [2.497, 7.604, 7.633], [3.498, 2.442, 15.803], [8.548, 8.969, 5.876], [0.393, 4.509, 6.612], [8.899, 8.925, 11.474], [6.854, 7.806, 7.35], [10.115, 5.268, 8.975], [3.683, 1.402, 9.408], [6.495, 9.773, 11.763], [9.142, 8.653, 8.446], [6.147, 5.694, 6.076], [2.276, 0.732, 5.646], [8.913, 0.657, 7.413], [0.023, 3.358, 10.563], [10.33, 0.14, 5.268], [2.819, 2.015, 14.396], [8.212, 4.478, 7.32], [7.97, -0.184, 11.173], [4.796, 1.503, 5.496], [8.736, 5.424, 11.211], [2.027, 4.667, 6.566], [3.127, 6.391, 10.169], [8.622, 0.956, 12.012], [7.553, 3.498, 12.458], [0.05, 9.358, 8.866], [6.068, 3.357, 9.364], [0.825, 5.83, 11.279], [5.606, 1.755, 11.972], [2.442, 3.88, 11.393], [6.69, 4.342, 6.777], [7.545, 0.778, 5.152], [4.416, 7.71, 5.882], [2.776, 3.269, 6.156], [6.34, 2.592, 13.139], [5.593, 3.934, 7.919], [2.401, 5.958, 5.598], [9.656, 5.201, 7.428], [9.346, 6.672, 6.817], [4.955, 1.817, 15.995], [8.824, 0.057, 5.881], [1.389, 2.61, 11.048], [0.062, 9.21, 11.193], [0.671, 8.278, 9.957], [1.202, 10.078, 5.974], [2.55, 5.073, 8.054], [4.798, 6.534, 8.198], [0.863, 9.259, 12.522], [1.126, 1.835, 12.431], [6.364, 1.635, 5.909], [6.318, 4.571, 10.398], [6.475, 1.238, 7.492], [7.26, 4.897, 11.673], [3.366, 1.736, 6.263], [7.773, 1.135, 8.475], [0.888, 9.844, 7.564], [2.44, 5.566, 11.388], [8.456, 7.984, 7.142], [6.737, 3.186, 5.664], [4.723, 2.579, 9.738], [7.619, 0.023, 9.613], [1.851, 8.677, 5.38], [3.205, 8.447, 16.965], [4.496, 1.729, 23.288], [10.448, 4.06, 13.344], [8.204, 8.153, 19.556], [1.024, 8.225, 19.529], [2.745, 0.581, 23.712], [7.622, 6.543, 18.441], [6.227, 4.133, 20.121], [2.743, 9.647, 22.185], [6.248, 9.645, 22.183], [0.805, 4.518, 18.106], [4.496, 2.982, 21.706], [9.414, 6.104, 16.679], [6.248, 8.272, 23.653], [9.746, 8.272, 23.664], [8.007, 8.234, 21.702], [2.183, 7.039, 18.22], [2.744, 5.834, 23.714], [6.595, 9.364, 19.921], [4.496, 0.258, 21.898], [9.743, 4.392, 22.189], [7.995, 5.51, 21.894], [6.247, 0.58, 23.711], [0.455, 1.497, 18.667], [6.426, 0.098, 18.34], [4.495, 6.98, 23.285], [2.485, 5.312, 17.094], [0.988, 8.234, 21.702], [7.998, 2.984, 21.705], [4.003, 4.322, 17.93], [7.218, 0.64, 16.576], [6.495, 5.584, 15.867], [0.995, 0.261, 21.896], [2.742, 4.393, 22.192], [4.494, 5.507, 21.899], [7.698, 2.762, 19.646], [2.475, 9.597, 19.952], [6.247, 3.022, 23.66], [1.288, 9.392, 17.649], [7.998, 0.261, 21.893], [7.05, 1.613, 14.199], [9.844, 9.349, 19.919], [0.995, 2.983, 21.709], [2.742, 8.273, 23.653], [6.246, 5.832, 23.712], [7.998, 1.728, 23.287], [6.246, 4.394, 22.188], [7.647, 7.12, 16.369], [4.497, 8.232, 21.702], [2.581, 1.822, 16.973], [5.464, 3.678, 13.933], [4.41, 3.368, 19.582], [8.159, 8.897, 17.605], [5.77, 1.879, 18.977], [9.635, 3.892, 20.049], [7.997, 6.98, 23.284], [3.098, 5.754, 12.862], [9.741, 3.02, 23.663], [1.104, 3.208, 19.633], [9.803, 5.167, 14.869], [0.992, 6.981, 23.286], [2.669, 4.389, 20.155], [9.742, 5.828, 23.714], [9.746, 9.642, 22.187], [9.746, 0.577, 23.714], [0.993, 5.508, 21.898], [2.163, 0.594, 18.499], [3.149, 9.559, 15.396], [8.209, 0.996, 18.954], [9.331, 5.288, 18.472], [2.746, 3.023, 23.664], [0.995, 1.727, 23.291], [5.417, -0.172, 15.196], [3.469, 4.092, 15.536], [10.307, 0.708, 15.044], [7.501, 7.885, 13.077], [6.511, 6.011, 12.597], [6.81, 3.153, 16.128], [4.85, 5.645, 14.477], [9.38, 2.099, 13.635], [2.026, 3.898, 13.727], [6.546, 8.38, 14.99], [4.822, 9.566, 17.434], [9.962, 6.837, 19.582], [2.867, 1.969, 19.693], [8.043, 3.736, 17.974], [8.753, 6.873, 14.452], [3.635, 6.744, 16.044], [9.46, 0.281, 17.164], [1.756, 0.1, 14.003], [8.794, 3.525, 15.271], [4.36, 10.261, 13.152]]}, "notes_on_the_results": {"known_limit": "Where our DFT code holds a lanthanide's 4f shell in the core, it uses pslibrary's PAW files with an added f projector. That projector was set by agreement with VASP, so a repeat in VASP isn't wholly independent. "}, "run_times": ["melt and quench of 2 cells with the learned potential PET-MAD, 64 runs (164 atoms): 3,252 to 5,712 s each on 4 vCPUs (AMD EPYC, Intel Xeon).", "r²SCAN relaxation in VASP, 128 runs (164 atoms): 1,380 to 11,804 s each on 16 vCPUs (AMD EPYC, Intel Xeon).", "HSE06 single point in VASP, 4 runs (164 atoms): 1,364 to 2,276 s each on 16 vCPUs (AMD EPYC)."]}